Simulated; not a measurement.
{"formula": "BaPtUO6", "space_group": "P-31c", "property": "spin–orbit splittings at the band edges", "method": {"name": "r²SCAN with spin–orbit coupling", "program": "dft", "known_error": "In our tests on 11 semiconductors with no atom heavier than tellurium, r²SCAN's split-off energies were typically 5% under the measured ones (in Carrier and Wei, arXiv:cond-mat/0403409), while its gaps are usually too narrow, and its spin splittings have had only one test against measurement (Sakano et al., arXiv:1205.3005)."}, "notes": ["The bands, and so the gap, were made self-consistent with spin–orbit coupling, with no atom moved.", "The crystal has an inversion, which with time reversal keeps every level twofold, so no band's spins are split.", "The remaining notes are on the crystal's structure and ground state.", "Where empty 5f levels set the gap, that in r²SCAN can be far narrower than a hybrid functional's, and we haven't tested it against measurement.", "With spin–orbit coupling a gap in r²SCAN is usually too narrow, so it needn't be nearer the real one than the gap without."], "structure": {"cell": {"a": 5.378, "c": 11.884}, "sites": [["Ba", "2b", 0, 0, 0], ["Pt", "2c", "1/3", "2/3", 0.25], ["U", "2d", "2/3", "1/3", 0.25], ["O", "12i", 0.01, 0.3695, 0.1539]], "relaxed_in": "r²SCAN", "starting_structure": "a calculated one from the Alexandria database"}, "values": {"r²SCAN_gap_without_the_coupling_eV": 1.38, "r²SCAN_gap_with_the_coupling_eV": 1.24, "valence_top_at": "Γ", "conduction_bottom_at": "Γ", "valence_spin_splitting_meV": 0, "valence_spin_splitting_coefficient_α_eV_Å": 0, "conduction_spin_splitting_meV": 0, "conduction_spin_splitting_coefficient_α_eV_Å": 0}, "ground_state": {"method": "r²SCAN", "program": "dft", "energy_above_hull_meV_per_atom": 76, "magnetic_order": "none"}, "notes_on_the_results": {"notes": ["Without the coupling, neither edge is a threefold level that lies clear of the other bands, so no split-off energy is given."]}, "run_times": {"this_property": ["r²SCAN+SOC single point with band energies (18 atoms, 48 k-points, with a search for the band edges over many further k-points): 16 s on 16 vCPUs (Intel Xeon)."]}}